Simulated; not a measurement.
{"formula": "TiCl3", "space_group": "P-1", "property": "relaxed structure and formation energy", "method": {"name": "r²SCAN+U+rVV10 (U = 1.4 eV on Ti)", "program": "dft", "known_error": "On oxides and halides with a U in our tests, it missed measured formation enthalpies by 0.03 eV per atom and volumes by 2% on average. Its competing phases and elements may have used any of our builds. Put on one zero, their energies agreed within 0.13 meV per atom in nine of ten, but about one magnetic run in fifty ended in another state."}, "notes": ["A learned potential took the relaxation's first steps, and DFT finished it. No distortion of lower symmetry was looked for, except any that an order of spins or orbitals brings, so the crystal may be unstable against one.", "The hull is built from a list of measured and predicted phases of these elements, in the same method. Most of those were relaxed by a learned potential and then loosely by DFT, which in a few left the potential's cell as it was.", "The energies of the metals with a U, and of O₂, F₂ and Cl₂, each have a shift that is fitted to measured formation enthalpies.", "A label such as Cl1 counts that element's sites, in the structure's order.", "The formation energy is relative to Ti's fitted energy and Cl₂'s fitted energy.", "Its gap is called direct or indirect in the zone of the magnetic cell, which is twice as large as the crystal's primitive cell and folds its bands.", "In our tests on five chlorides and bromides, the gap in r²SCAN with a U was up to 1.5 eV too narrow.", "r²SCAN+U+rVV10 can choose the wrong magnetic order, or give one to a crystal that really has none.", "A U can give moments to a compound with one d electron that really has none, as it does the metal SrVO₃, and VO₂, whose ions really pair.", "With a U, an order of the d orbitals can distort a crystal far more than it really does."], "caution": "Some of these results are doubtful; see the notes after them.", "structure": {"cell": {"a": 6.107, "b": 6.223, "c": 6.787, "alpha": 63.44, "beta": 63.83, "gamma": 60.64}, "sites": [["Ti", "2i", 0.1608, 0.178, 0.0005], ["Cl", "2i", 0.0631, 0.7744, 0.2369], ["Cl", "2i", 0.23, 0.5798, 0.7581], ["Cl", "2i", 0.4172, 0.0686, 0.2365]], "relaxed_in": "r²SCAN+U+rVV10 (U = 1.4 eV on Ti)", "before_relaxation": {"source": "a measured one from the Crystallography Open Database", "space_group": "R-3", "cell": {"a": 6.153, "c": 17.599}, "sites": [["Ti", "6c", 0, 0, 0.1666], ["Cl", "18f", 0.0002, 0.3554, 0.4215]]}}, "values": {"formation_energy_eV_per_atom": -1.899, "energy_above_hull_meV_per_atom": 0, "band_gap_eV": 1.68, "gap_is_direct": false, "least_direct_gap_eV": 1.74, "density_g_per_cm3": 2.66, "volume_Å3_per_atom": 24.1, "magnetic_order": "antiferromagnetic", "kind_of_order_is_decided_in_this_method": true, "net_moment_μB_per_formula_unit": 0.0, "dimensions_of_bonding": 2, "is_polar": false, "nearest_neighbours_Å": {"Ti–Cl": 2.38}, "neighbours": {"Ti": "6 Cl at 2.38 to 2.50 Å [TiCl₆ octahedron, angles 85 to 94°]", "Cl1": "2 Ti at 2.38 and 2.50 Å (95° apart)", "Cl2": "2 Ti at 2.42 and 2.43 Å (92° apart)", "Cl3": "2 Ti at 2.38 and 2.50 Å (95° apart)"}, "shortest_distances_of_other_pairs_Å": {"Ti–Ti": 3.49}, "lowest_mixture_of_other_formulas": [{"formula": "TiCl4", "space_group": "P2/c", "share_of_atoms": 0.521, "formation_energy_eV_per_atom": -1.724, "structure_is_by_analogy": true}, {"formula": "Ti7Cl16", "space_group": "Pnnm", "share_of_atoms": 0.479, "formation_energy_eV_per_atom": -1.862, "structure_is_from": "the Materials Project"}], "energy_above_that_mixture_meV_per_atom": -109}, "measured": ["Measured at an unlisted temperature, in space group R-3: a = 6.153 Å and c = 17.599 Å (Zhurnal Neorganicheskoi Khimii 36, 1117, 1991; COD 1535644). The relaxed volume is 0.2% larger. The relaxed crystal is less symmetric than the measured one: its cell's shape differs by strains of up to 1.7%, and its atoms are displaced by up to 0.06 Å.", "The measured enthalpy of formation is −1.869 eV per atom, at 298 K, by solution calorimetry, taken here to be of the form with space group R-3 (Johnson et al., Journal of Research of the National Bureau of Standards Section A: Physics and Chemistry, 1960).", "The measured heat capacity is 24.3 J/(K·mol of atoms), at 298.15 K, from a thermochemical table (quoted by the CRC Handbook of Chemistry and Physics, 2000).", "The measured standard entropy is 34.92 J/(K·mol of atoms), at 298.15 K, from a thermochemical table (quoted by the CRC Handbook of Chemistry and Physics, 2000).", "A measured enthalpy of formation is usually for about 298 K, and from the elements in their standard states. It includes zero-point motion and the heat that the compound and its elements take up from 0 K, which a calculated formation energy leaves out.", "Measured on TiCl3 (hexagonal): density 2.64 g/cm³ (298 K).", "Measured on TiCl3 (phase not stated): formation enthalpy -172.3 kcal/mol (298 K, reduction equilibria).", "Measured on TiCl3 (phase not stated): formation enthalpy -165 kcal/mol (298 K).", "Measured on TiCl3 (R-3): volume 24.04 Å³/atom (diffraction)."], "notes_on_the_results": {"notes": ["The crystal's relaxation began in space group R-3 with 8 atoms in the primitive cell, and didn't keep that symmetry.", "Through its 6 Cl, Ti shares edges with 3 Ti.", "The strongest bonds, judged by their lengths, form layers, and the shortest contact between those is Cl–Cl at 3.63 Å.", "The TiCl₄ in the mixture lies 19 meV per atom below a measured form, which is in space group P2_1/c (COD 2201249).", "Another structure of this formula, a measured one (COD 1535654) in space group C2/m, lies 1 meV per atom above the crystal, which counts as a tie, and has nearly the same volume.", "Occupations of the d shells' natural orbitals, out of 1 for each spin, with U = 1.4 eV on Ti: Ti, majority 0.98, 0.28, 0.21, 0.12, 0.11 and minority 0.25, 0.21, 0.09 × 2, 0.06.", "The electrons with a U may settle in several states, and this is the lowest that a search found in this cell. The orbitals with a U have less symmetry than the starting structure, and the atoms were free to follow."]}, "run_times": {"relaxation_and_ground_state": ["r²SCAN+U+rVV10 single point, 10 runs (8 atoms): from 7 s (48 k-points, light settings) to 24 s (48 k-points, spin-polarised, light settings) on 4 vCPUs (AMD EPYC), summing to 2.8 min.", "r²SCAN+U+rVV10 single point, 16 runs (16 atoms, spin-polarised, light settings): from 6 s (18 k-points) to 16 s (24 k-points) on 16 vCPUs (AMD EPYC), summing to 2.7 min.", "r²SCAN+U+rVV10 search for the lowest filling of the orbitals, 3 runs (spin-polarised, light settings): from 3.0 min (8 atoms, 16 k-points) to 6.7 min (8 atoms, 3×3×3 k-mesh) on 4 vCPUs (AMD EPYC), summing to 13 min.", "r²SCAN+U+rVV10 relaxation, 7 runs (spin-polarised): from 9 s (8 atoms, 48 k-points, 2 steps) to 42 s (8 atoms, 4×4×4 k-mesh, 13 steps) on 16 vCPUs (AMD EPYC), summing to 3.3 min.", "r²SCAN+U+rVV10 single point with band energies, 3 runs (16 atoms, 108 k-points, spin-polarised): from 13 s (bands at 15 k-points) to 28 s (bands at 108 k-points) on 16 vCPUs (AMD EPYC), summing to 60 s.", "Together these used 2.9 vCPU-hours."]}}